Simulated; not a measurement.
{"property": "binding energies and charge levels of a defect pair", "host": "cubic BN", "formula": "BN", "space_group": "F-43m", "defect": "S on a site of N next to an interstitial H", "symbol": "S_N–H_i", "method": "The defects' values and the gaps are calculated by DFT, and not measured. The main ones are the hybrid HSE06's, with PBE0's and r²SCAN's beside them where those were obtained. The program is the DFT code, a plane-wave PAW code, at 420 eV, with one mean-value k-point in each supercell. In every functional the cell is held at r²SCAN's lattice, and the host's sites and the distances between them are r²SCAN's. At each charge r²SCAN relaxed many starts in the small cell (sites, bonds made or broken, spins and random moves), and the best of those in the main cell. HSE06 then relaxed the best few at the charges that might be stable, with further starts where a carrier might settle on one atom. PBE0, whose gap is wider, relaxed HSE06's lowest states again. Charged cells have Kumagai and Oba's correction (Phys. Rev. B 89, 195205), by our own code, with the static permittivity. Band edges are the perfect crystal's in the same functional, a hybrid's from a coarse mesh plus r²SCAN's change to a fine one, and they aren't shifted to the measured gap. As a check of the size, r²SCAN's lowest structures were relaxed again in the large cell. There is no spin–orbit coupling, dispersion term or vibrational energy. Each run's spin is collinear and fixed. Open shells with no net spin were tried only on dangling bonds in a covalent crystal, or where some moments had turned over by themselves. Holes on separate anions were mostly tried only with parallel spins, so their net spin is undecided.", "known_error": "Against 60 measured levels of pairs, most of them in Si and none a deep one in an oxide, this method's HSE06 missed by 0.09 eV on average and by at most 0.42, so close levels or spins may be in the wrong order, and 14 of the 60 came out metastable or at or beyond a band's edge. Against 18 measured binding energies HSE06 missed by 0.21 eV on average and by at most 0.74, nearly always binding too strongly. Other functionals' values weren't checked against measurements. Levels in wide-gap oxides and nitrides are probably less sure, since they move with the share of exact exchange. The large cell moved about 95% of r²SCAN's levels and bindings by 0.09 eV or less, though it tends to move a layered host's further. Searching 61 defects again, with three times the random moves, found a lower state in HSE06 for 5 of them, by 0.2 to 0.5 eV, and at 7 of 183 stable charges.", "definitions": "The two parts are nearest neighbours of their kinds of site, and an interstitial lies beside its partner or on an atom beside it. A binding energy is the separate parts' energy less the pair's, so it's positive where they attract. At a fixed charge the parts share it in the cheapest way that their counted states allow, which may leave a hole (h⁺) or an electron (e⁻) to the crystal. At a given Fermi level each has its own stable charge, and electrons come and go at that level. A neutral defect is the lowest of its neutral state and its charged ones with their carriers given to the crystal, at the band's edge or self-trapped. Each charge has the lowest sites, shape and spin that were found for it, so a level may join states on unlike sites. Levels are thermodynamic. Stable charges, structures and unlabelled values are HSE06's. A level at or just beyond an edge is of a localised state, and may lie inside the real gap, above all where HSE06's is too narrow. Another functional's values are for the same charges, from its own valence band, and may lie outside its own gap. They're left out where no such state was obtained in it, or its lowest isn't counted. A state isn't counted if a carrier has over 30% of its weight spread on the far half of the atoms, so shallow, hydrogen-like levels are missing, and such a donor or acceptor shows as charged across the gap. Nor is one in which the host breaks down at an extreme charge, by joining its anions with more holes than the parts bring or by further atoms leaving their sites, though most that have a milder charge's shape do count, as do most pairs with v_O at +2. Such states weren't searched in full. A state's energy is its cell's less the perfect cell's, with its electrons exchanged at the valence band's top and no reservoir for its atoms. Its nearest atoms are in Å from its middle. An atom's moment is the spin in its share of the cell, which can be a neighbour's dangling bond's. A small v is a vacancy.", "notes_with_values_in_HSE06_unless_they_name_another_method": ["Some of these results are doubtful; see the notes after them."], "band_gap_eV": {"HSE06": 5.79, "PBE0": 6.56, "r2SCAN": 5.0}, "binding_energies": {"at_fixed_charge": [{"reaction": "S_N(+1) + H_i(+1) → S_N–H_i(+2)", "binding_eV": {"HSE06": -1.22, "PBE0": -1.22, "r2SCAN": -1.16, "r2SCAN_in_the_large_cell": -1.14}}, {"reaction": "S_N(+1) + H_i(-1) → S_N–H_i(0)", "binding_eV": {"HSE06": 1.6, "PBE0": 1.6, "r2SCAN": 1.56, "r2SCAN_in_the_large_cell": 1.57}}], "by_fermi_level_in_HSE06": [{"fermi_level": "the valence band's top", "reaction": "S_N(+1) + H_i(+1) → S_N–H_i(+2)", "binding_eV": {"HSE06": -1.22}}, {"fermi_level": "mid-gap", "reaction": "S_N(+1) + H_i(+1) + 2 e⁻ → S_N–H_i(0)", "binding_eV": {"HSE06": -0.49}}, {"fermi_level": "the conduction band's bottom", "reaction": "S_N(+1) + H_i(-1) → S_N–H_i(0)", "binding_eV": {"HSE06": 1.6}}], "between_neutral_defects_in_HSE06": {"binding_eV": {"HSE06": 3.43}, "with_their_carriers_in_the_crystal": ["S_N(+1)"]}}, "stable_charges_in_HSE06": [2, 0], "charge_transition_levels": [{"transition": "(+2/0)", "above_valence_band_eV": {"HSE06": 2.53, "PBE0": 2.91, "r2SCAN": 1.98, "r2SCAN_in_the_large_cell": 1.99}, "below_conduction_band_in_HSE06_eV": 3.26}], "levels_of_metastable_charges_between": [{"transition": "(+2/+1)", "above_valence_band_eV": {"HSE06": 2.67, "r2SCAN": 2.04}, "below_conduction_band_in_HSE06_eV": 3.12}, {"transition": "(+1/0)", "above_valence_band_eV": {"HSE06": 2.4, "r2SCAN": 1.91}, "below_conduction_band_in_HSE06_eV": 3.4}], "parts_alone": {"S_N": {"stable_charges_in_HSE06": [1], "charge_transition_levels": [], "levels_at_or_just_beyond_an_edge_in_HSE06": [{"transition": "(+1/-1)", "above_valence_band_eV": {"HSE06": 5.89, "PBE0": 6.27, "r2SCAN": 5.27, "r2SCAN_in_the_large_cell": 5.28}, "below_conduction_band_in_HSE06_eV": -0.09, "below_conduction_band_in_PBE0_eV": 0.29}]}, "H_i": {"stable_charges_in_HSE06": [1, 0, -1], "charge_transition_levels": [{"transition": "(+1/0)", "above_valence_band_eV": {"HSE06": 3.92, "PBE0": 4.31, "r2SCAN": 3.25, "r2SCAN_in_the_large_cell": 3.24}, "below_conduction_band_in_HSE06_eV": 1.87}, {"transition": "(0/-1)", "above_valence_band_eV": {"HSE06": 3.96, "PBE0": 4.35, "r2SCAN": 3.43, "r2SCAN_in_the_large_cell": 3.45}, "below_conduction_band_in_HSE06_eV": 1.83}]}}, "states": [{"method": "HSE06", "charge": 2, "stable_for_fermi_levels_eV": [0.0, 2.53], "net_spin_μB": 0, "structure": "One H lies between the sites, with 1 N at 1.00 Å. One S lies on a 4-fold site of N, with 4 B at 1.79 to 1.81 Å and 1 H at 1.83 Å. Those two atoms are 1.83 Å apart. Of the host's other atoms, these have drawn apart: B–N from 1.56 to 2.21 Å.", "energy_eV": {"HSE06": -529.084}, "of_which_Kumagai_Oba_correction_eV": 1.25, "nearest_atoms": ["H 0.66 -0.64 0.04", "S -0.66 0.64 -0.04", "N 1.32 -1.34 -0.21", "B 0.18 -0.20 1.30", "B -1.69 1.67 1.01", "B -1.66 -0.45 -1.08", "B 0.43 1.64 -1.08", "B 2.18 -0.31 -1.03", "B 0.29 -2.19 -1.02"]}, {"method": "HSE06", "charge": 1, "stable_for_fermi_levels_eV": null, "net_spin_μB": 1, "structure": "One H lies between the sites, with 1 N at 1.03 Å. One S lies on a 4-fold site of N, with 4 B at 1.72 to 1.80 Å and 1 H at 2.06 Å. Those two atoms are 2.06 Å apart. Of the host's other atoms, these have drawn apart: B–N from 1.56 to 2.36 Å. Its largest moments, in μB, are 0.38 on B, 0.16 on N and 0.14 on H.", "energy_eV": {"HSE06": -526.415}, "of_which_Kumagai_Oba_correction_eV": 0.367}, {"method": "HSE06", "charge": 0, "stable_for_fermi_levels_eV": [2.53, 5.79], "net_spin_μB": 0, "structure": "One S lies on a 4-fold site of N, with 4 B at 1.78 to 2.02 Å. One H lies between the sites, with 1 B at 1.13 Å. Those two atoms are 3.16 Å apart.", "energy_eV": {"HSE06": -524.018}, "of_which_Kumagai_Oba_correction_eV": 0, "nearest_atoms": ["S 0.91 0.91 0.91", "H -0.91 -0.91 -0.91", "B -0.26 -0.26 -0.26", "B -1.80 -1.80 0.03", "B 0.04 -1.80 -1.80", "B -1.80 0.04 -1.80", "B 1.96 -0.08 1.96", "B -0.08 1.96 1.96", "B 1.96 1.96 -0.08", "N -0.88 -0.88 -2.74", "N -0.88 -2.74 -0.88", "N -2.74 -0.88 -0.88", "N -0.92 -0.92 1.00", "N 1.00 -0.92 -0.92", "N -0.92 1.00 -0.92"]}], "search": {"charges_tried": [-2, -1, 0, 1, 2, 3, 4], "r2SCAN_relaxations_in_the_small_cell": 335, "r2SCAN_relaxations_in_the_main_cell": 28, "HSE06_relaxations": 6}, "host_crystal": {"lattice": "relaxed in r²SCAN", "primitive_cell_Å": ["1.8048 -1.8048 0.0000", "-1.8048 0.0000 -1.8048", "1.8048 1.8048 0.0000"], "atoms_Å": ["B 0.0000 0.0000 0.0000", "N 0.9024 -0.9024 -0.9024"], "static_permittivity_in_r2SCAN_xx_yy_zz": [6.9, 6.9, 6.9], "supercells": {"small": {"atoms": 96, "nearest_image_Å": 8.8}, "main": {"atoms": 216, "nearest_image_Å": 10.8, "matrix": [[-3, 0, 3], [-3, 0, -3], [-3, -6, -3]], "k_point": [0.23, -0.23, -0.25]}, "large": {"atoms": 512, "nearest_image_Å": 14.4}}}, "notes_on_the_results": {"notes_with_values_in_HSE06_unless_they_name_another_method": ["S_N–H_i(+2) was, in r²SCAN, 0.69 eV lower with its parts further apart, which isn't counted."]}, "run_times": ["search of many r²SCAN relaxations, four at a time, in the small cell, 11 runs (96 to 97 atoms): 280 to 696 s each on 16 vCPUs (AMD EPYC, Intel Xeon).", "r²SCAN relaxation, in the main cell, 29 runs: 24 to 114 s each on 8 vCPUs (AMD EPYC, Intel Xeon).", "HSE06 band edges, in the primitive cell (2 atoms): 5 s on 32 vCPUs (AMD EPYC).", "r²SCAN band edges, in the primitive cell, 2 runs (2 atoms): 6 to 28 s each on 32 vCPUs (AMD EPYC).", "HSE06 relaxation, in the main cell, 7 runs: 4 to 12 s each on one H100.", "r²SCAN relaxation, in the large cell, 3 runs: 4 to 6 s each on one H100.", "PBE0 relaxation, in the main cell, 3 runs: 4 to 5 s each on one H100.", "PBE0 band edges, in the primitive cell (2 atoms): 5 s on 32 vCPUs (AMD EPYC)."]}